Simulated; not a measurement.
{"series": "Pt(CH3)(cod)* (cod is 1,5-cyclooctadiene, C8H12), on the clean faces of conductors", "what_changes": "the face", "about": "These values are gathered from the members' own records, and the series may have further members that aren't given here. A pair of members is compared in the methods that have both. The methods disagree on it if two put it in opposite orders, each by more than any stated margin, and it's otherwise too close to tell if one is within that margin. Signs are counted likewise. A percentage is null where the mean size is within the margin. Agreement between methods doesn't show that they're right.", "quantities": [{"quantity": "the energy of Pt(solid) + 9 CH4(g) → Pt(CH3)(cod)* + 10.5 H2(g), in eV", "methods_and_checks": ["Plane-wave PAW DFT. rev-vdW-DF2 made the structures and vibrations, from starts that learned potentials proposed, and r²SCAN+rVV10, optB88-vdW and RPBE are single points on those structures. optB88-vdW is close kin to rev-vdW-DF2, so their agreement shows little, and RPBE has no dispersion, so it binds large fragments too weakly. A star marks what is adsorbed. Each fragment is alone in its cell on a clean face, where a film that grows is crowded and rough. Energies are electronic, with no zero-point energy unless they say so. Against 9 binding energies of H, O and small molecules on Ru, Rh and Ir, derived from measurements, the mean absolute error was 0.33 eV (29% of the mean size) in rev-vdW-DF2, 0.49 (43%) in r²SCAN+rVV10, 0.33 (29%) in optB88-vdW and 0.29 (25%) in RPBE. In rev-vdW-DF2, all of them were too strong. RPBE's error is mostly that of NH₃ and two alkanes, which it binds too weakly or not at all. In rev-vdW-DF2, 7 differences between them of over 0.2 eV (0.61 on average) were 25% off, and 100% had the right sign. So rev-vdW-DF2 missed our pass mark (0.2 eV and 25%, with differences under 50% off and 85% right in sign). Trends between faces are barely tested. No measured case had a halogen, a precursor or a large ligand, or was on Mo or a compound. In all 26 whole reactions that were checked against tabulated enthalpies (of metal halides, carbonyls and RuO₄), all four methods put the way from the gaseous precursor to the film too far uphill, by a mean 1.6 to 1.9 eV a molecule (47% to 57% of the mean size). Their spread doesn't show this error, and how it's shared among the steps is unknown."], "members": [{"member": "Pt(111)", "rev-vdW-DF2": 7.03, "r²SCAN+rVV10": 7.62, "optB88-vdW": 6.93, "RPBE": 10.2}, {"member": "PtSi(011)", "rev-vdW-DF2": 7.03, "r²SCAN+rVV10": 7.64, "optB88-vdW": 6.95, "RPBE": 9.69}], "agreement": {"margin": 0.05, "all methods but RPBE": {"on_each_member's_sign": {"agree": 2, "disagree": 0}, "on_each_pair's_order": {"agree": 0, "disagree": 0, "too_close_to_tell": 1}}, "all methods": {"on_each_member's_sign": {"agree": 2, "disagree": 0}, "on_each_pair's_order": {"agree": 0, "disagree": 0, "too_close_to_tell": 1}}, "r²SCAN+rVV10 against rev-vdW-DF2": {"on_each_member's_sign": {"agree": 2, "disagree": 0}, "on_each_pair's_order": {"agree": 0, "disagree": 0, "too_close_to_tell": 1}, "mean_difference": 0.6, "mean_absolute_difference_as_percent_of_the_mean_size": 8.5, "mean_absolute_difference_in_changes_between_members_as_percent_of_their_mean_size": null}, "optB88-vdW against rev-vdW-DF2": {"on_each_member's_sign": {"agree": 2, "disagree": 0}, "on_each_pair's_order": {"agree": 0, "disagree": 0, "too_close_to_tell": 1}, "mean_difference": -0.09, "mean_absolute_difference_as_percent_of_the_mean_size": 1.3, "mean_absolute_difference_in_changes_between_members_as_percent_of_their_mean_size": null}, "RPBE against rev-vdW-DF2": {"on_each_member's_sign": {"agree": 2, "disagree": 0}, "on_each_pair's_order": {"agree": 0, "disagree": 0, "too_close_to_tell": 1}, "mean_difference": 2.91, "mean_absolute_difference_as_percent_of_the_mean_size": 41.5, "mean_absolute_difference_in_changes_between_members_as_percent_of_their_mean_size": null}}}]}